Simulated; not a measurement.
{"material": "amorphous C₆₅H₂₂Si₁₃ at 2.106 g/cm³", "family": "covalent amorphous films", "design": {"base": "C", "second": "Si", "second_percent": 13, "third": "H", "third_percent": 22, "fourth": null, "fourth_percent": 0, "packing": 78}, "nominal_atomic_percent": {"C": 65.0, "H": 22.0, "Si": 13.0}, "method": "One cell of this glass, which learned potentials quenched from the melt and DFT then relaxed. One cell's values scatter about the glass's. Springs hindered gas molecules from forming while it was hot, and where there is Si they also hinder any O from bonding to C or H. The density is an input. So fast a quench leaves far more dangling bonds than a real film has, and the composition may really crystallise or unmix. VASP then calculated the cells in r²SCAN+rVV10 at one k-point, without spin. A cell counts as relaxed if no force is over 0.15 eV/Å. A learned potential proposes how the ions follow a strain or a field, and directions in which it slides are pinned. That can leave one cell's modulus a fifth too high. The moduli are Voigt's averages, an upper bound. Neighbours are counted within 0.4 Å of the sum of their covalent radii but not across four-membered rings, and their means are over the atoms other than hydrogen. The mean bond length averages each kind of bond's median, and leaves out bonds to hydrogen. The formation energy is from the elements' crystals and molecules, whose runs had their own cutoff and k-meshes, with no correction. The electrons' responses are plain r²SCAN's. The spectrum is of independent electrons on a finer mesh, with the empty bands raised by HSE06's shift. The index is at 633 nm, from ε∞ in a finite field, with that spectrum's dispersion. A defect's absorption can pull a cell's index below √ε∞.", "check_against_measurements": {"summary": "Against measurements on deposited films, at their measured densities, this method's mean error, and its root-mean-square error in a change, were: Young's modulus 15% high and 31% (9 cases, and 4 with no value); index 31% high and 76% (10 cases, and 7 with no value); dielectric constant κ 4% low and 23% (13 cases, and 1 with no value). Over amorphous materials of all sorts, they were 1% high and 2% for 50 bond lengths, and 1% high and 13% for 53 coordination numbers. The index did no better than predicting no change. No formation energy or thermal conductivity was compared.", "properties": {"Young's modulus": {"bar": "missed, with an error in a change of 31%, against a bar of 22% and 143% for predicting no change", "least_change_taken_as_resolved": "37%"}, "dielectric constant κ": {"bar": "missed, with an error in a change of 23%, against a bar of 15% and 40% for predicting no change", "least_change_taken_as_resolved": "27%"}, "mean bond length": {"bar": "missed, with an error in a change of 2.7% among films, against a bar of 2% and 22% for predicting no change", "least_change_taken_as_resolved": "4%"}, "mean coordination number": {"bar": "missed, with an error in a change of 13% (15% among films), against a bar of 10% and 69% for predicting no change", "least_change_taken_as_resolved": "17%"}}, "failed": {"refractive index": "an error in a change of 76%, against a bar of 3.5% and 18% for predicting no change"}}, "atoms_in_the_cell": {"C": 78, "H": 26, "Si": 16}, "density_g_per_cm3": 2.106, "youngs_modulus_gpa": 157.2, "mean_coordination": 3.362, "mean_bond_length_angstrom": 1.626, "formation_energy_ev_per_atom": 0.313, "pressure_gpa": 2.457, "bulk_modulus_gpa": 109.551, "shear_modulus_gpa": 62.34, "hse06_gap_between_levels_at_gamma_ev": 0.428, "failures": ["It gave no response to a field. Its gap in r²SCAN is under 0.25 eV, which is too narrow for a finite field."], "structure_from_the_learned_potential": {"cubic_cell_side_angstrom": 10.365, "positions_angstrom": {"C": [[0.642, 2.938, 7.582], [0.7, 2.153, 2.845], [3.236, 0.328, 1.618], [9.857, 0.72, 7.797], [8.176, 1.435, 5.653], [3.454, 8.354, 8.535], [9.782, 4.686, 6.289], [5.201, 3.692, 4.71], [5.911, 1.005, 4.825], [3.091, 3.552, 1.162], [2.982, 5.414, 5.176], [0.972, 4.883, 3.875], [2.721, 3.086, 4.248], [2.491, 6.784, 4.857], [3.565, 9.429, 2.426], [5.469, 3.439, 1.573], [7.928, 3.555, 1.7], [2.697, 8.662, 3.25], [1.966, 2.482, 8.011], [4.181, 5.439, 2.144], [4.21, 6.622, 3.069], [4.128, 9.403, 9.375], [9.131, 2.892, 1.629], [10.223, 4.457, 3.136], [5.257, 7.515, 2.577], [9.472, 8.598, 6.993], [1.565, 0.108, 8.994], [6.942, 1.917, 4.996], [10.218, 3.209, 2.443], [8.856, 3.733, 5.7], [2.167, 0.245, 5.533], [9.911, 2.03, 7.278], [0.941, 10.36, 3.458], [1.218, 5.431, 7.545], [9.87, 6.041, 6.053], [1.747, 0.782, 4.302], [3.072, 7.361, 3.687], [2.208, 4.403, 4.351], [1.092, 5.504, 9.033], [9.018, 5.264, 3.113], [0.466, 8.134, 2.448], [6.719, 2.856, 1.295], [4.34, 1.292, 1.227], [8.879, 6.503, 3.844], [7.87, 4.82, 2.371], [0.28, 7.863, 7.737], [4.137, 2.737, 4.539], [5.626, 6.757, 5.664], [1.461, 7.323, 5.593], [9.306, 6.878, 5.084], [0.788, 8.559, 5.095], [0.445, 4.252, 7.126], [9.569, 8.326, 5.432], [9.337, 10.113, 6.956], [6.723, 1.567, 0.755], [8.559, 9.329, 4.844], [4.947, 8.899, 2.184], [6.611, 5.515, 2.357], [3.143, 3.316, 7.49], [6.511, 3.269, 5.046], [7.44, 4.25, 5.651], [8.962, 2.386, 6.309], [5.571, 0.785, 0.755], [3.089, 4.927, 1.458], [8.599, 0.109, 5.81], [2.043, 5.864, 0.887], [2.366, 1.251, 8.52], [1.545, 9.495, 6.032], [1.765, 2.099, 3.84], [0.3, 0.8, 2.568], [0.089, 0.444, 9.138], [4.239, 2.735, 1.357], [4.575, 1.38, 4.768], [6.467, 6.936, 2.39], [1.176, 8.922, 3.559], [5.427, 4.786, 2.034], [0.674, 6.669, 6.773], [2.215, 5.923, 9.774]], "H": [[3.336, 2.879, 6.495], [6.121, 10.323, 5.022], [10.347, 1.338, 9.76], [9.893, 8.613, 2.166], [0.503, 4.706, 9.492], [5.681, 9.598, 2.621], [8.423, 7.306, 3.299], [9.963, 0.476, 1.821], [0.217, 7.134, 2.784], [6.686, 8.868, 6.915], [9.154, 3.564, 4.66], [7.3, 7.564, 2.121], [7.425, 5.203, 5.132], [8.813, 9.672, 3.839], [7.098, 4.443, 6.676], [9.902, 10.002, 9.629], [0.813, 5.895, 4.164], [1.05, 5.436, 1.083], [2.211, 3.111, 0.707], [7.64, 1.119, 0.397], [5.914, 6.393, 6.643], [2.4, 0.877, 2.022], [7.585, 8.832, 4.769], [4.956, 7.61, 5.808], [6.522, 7.112, 5.159], [9.158, 1.962, 1.095]], "Si": [[3.826, 0.443, 6.126], [4.846, 3.101, 8.296], [7.415, 6.155, 8.778], [5.501, 9.335, 0.297], [4.737, 5.514, 4.638], [0.092, 7.16, 9.471], [1.827, 8.968, 7.794], [1.512, 7.778, 0.911], [2.577, 9.686, 0.082], [7.532, 8.348, 10.001], [4.198, 0.782, 8.47], [3.701, 6.521, 8.725], [5.44, 5.092, 9.276], [2.949, 5.1, 7.032], [7.728, 8.22, 7.738], [8.674, 6.419, 0.295]]}}, "structure_relaxed_by_dft": {"cubic_cell_side_angstrom": 10.365, "positions_angstrom": {"C": [[0.636, 2.958, 7.575], [0.692, 2.147, 2.86], [3.257, 0.31, 1.653], [9.854, 0.727, 7.784], [8.177, 1.44, 5.629], [3.487, 8.426, 8.448], [9.758, 4.702, 6.285], [5.198, 3.679, 4.71], [5.932, 0.996, 4.776], [3.055, 3.554, 1.134], [2.992, 5.415, 5.2], [0.987, 4.89, 3.875], [2.71, 3.077, 4.291], [2.516, 6.791, 4.882], [3.581, 9.406, 2.432], [5.438, 3.43, 1.537], [7.893, 3.508, 1.775], [2.706, 8.637, 3.249], [1.96, 2.516, 8.007], [4.172, 5.424, 2.142], [4.233, 6.583, 3.113], [4.155, 9.458, 9.343], [9.096, 2.855, 1.688], [10.213, 4.452, 3.162], [5.275, 7.497, 2.606], [9.461, 8.612, 6.982], [1.564, 0.128, 8.976], [6.951, 1.917, 4.97], [10.201, 3.194, 2.483], [8.842, 3.742, 5.7], [2.204, 0.188, 5.501], [9.915, 2.034, 7.258], [0.947, 10.348, 3.446], [1.187, 5.441, 7.545], [9.855, 6.052, 6.049], [1.758, 0.763, 4.305], [3.086, 7.349, 3.713], [2.207, 4.405, 4.382], [1.093, 5.48, 9.039], [9.014, 5.261, 3.123], [0.465, 8.14, 2.416], [6.697, 2.835, 1.314], [4.33, 1.281, 1.25], [8.884, 6.52, 3.827], [7.837, 4.784, 2.435], [0.279, 7.88, 7.72], [4.139, 2.71, 4.573], [5.632, 6.735, 5.728], [1.464, 7.329, 5.606], [9.298, 6.893, 5.071], [0.759, 8.545, 5.066], [0.419, 4.268, 7.132], [9.55, 8.335, 5.418], [9.339, 10.123, 6.929], [6.709, 1.558, 0.747], [8.539, 9.329, 4.82], [4.946, 8.865, 2.164], [6.603, 5.48, 2.402], [3.145, 3.37, 7.549], [6.51, 3.266, 5.027], [7.424, 4.25, 5.652], [8.965, 2.389, 6.294], [5.562, 0.776, 0.758], [3.072, 4.927, 1.444], [8.607, 0.115, 5.778], [2.044, 5.89, 0.889], [2.365, 1.276, 8.499], [1.556, 9.434, 5.984], [1.766, 2.092, 3.865], [0.314, 0.787, 2.553], [0.086, 0.439, 9.123], [4.207, 2.724, 1.341], [4.586, 1.352, 4.761], [6.481, 6.918, 2.417], [1.167, 8.902, 3.545], [5.405, 4.773, 1.99], [0.66, 6.675, 6.775], [2.201, 5.966, 9.768]], "H": [[3.387, 2.951, 6.559], [6.16, 10.311, 4.953], [10.328, 1.326, 9.761], [9.881, 8.601, 2.13], [0.51, 4.673, 9.491], [5.673, 9.579, 2.589], [8.421, 7.313, 3.27], [9.995, 0.458, 1.786], [0.238, 7.121, 2.722], [6.679, 8.879, 6.942], [9.138, 3.599, 4.652], [7.29, 7.521, 2.028], [7.409, 5.205, 5.137], [8.781, 9.661, 3.805], [7.071, 4.438, 6.679], [9.907, 9.979, 9.601], [0.855, 5.926, 4.121], [1.036, 5.486, 1.094], [2.168, 3.118, 0.678], [7.628, 1.112, 0.375], [5.905, 6.355, 6.71], [2.407, 0.848, 2.033], [7.558, 8.836, 4.766], [4.954, 7.588, 5.868], [6.535, 7.095, 5.232], [9.126, 1.921, 1.157]], "Si": [[3.859, 0.376, 6.13], [4.85, 3.174, 8.363], [7.462, 6.172, 8.868], [5.521, 9.321, 0.286], [4.76, 5.509, 4.666], [0.141, 7.189, 9.451], [1.833, 8.983, 7.761], [1.544, 7.794, 0.895], [2.604, 9.691, 0.033], [7.603, 8.415, 10.018], [4.217, 0.839, 8.459], [3.687, 6.603, 8.701], [5.431, 5.188, 9.29], [2.944, 5.135, 7.059], [7.724, 8.202, 7.751], [8.763, 6.48, 0.346]]}}, "run_times": ["melt and quenches on learned NEPs in LAMMPS, and an anneal on PET-MAD-S 1.6, 6 runs (117 to 120 atoms): 5,573 to 6,009 s each on 4 vCPUs (AMD EPYC).", "r²SCAN+rVV10 relaxation in VASP, 5 runs (117 to 120 atoms): 386 to 684 s each on 16 vCPUs (AMD EPYC, Intel Xeon).", "a step, with no result, 4 runs: 47 to 3,603 s each on 16 vCPUs (AMD EPYC, Intel Xeon).", "r²SCAN+rVV10 elastic constants in VASP, 5 runs (117 to 120 atoms): 621 to 948 s each on 16 vCPUs (AMD EPYC, Intel Xeon).", "HSE06 levels in VASP, 4 runs (117 to 120 atoms): 79 to 207 s each on 16 vCPUs (AMD EPYC).", "r²SCAN optical spectrum in VASP, 4 runs (117 to 120 atoms): 260 to 521 s each on 16 vCPUs (AMD EPYC)."]}